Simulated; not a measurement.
{"formula": "C7H14O2Cl2", "space_group": "P1", "property": "electronic permittivity and Born charges", "method": {"name": "HSE06 perturbation theory, with the ions held, on the structure from r²SCAN+rVV10", "program": "dft", "known_error": "In our tests of HSE06 on 19 crystals without moments, the electronic permittivity was typically 2% from the measured one, and at worst 35% too low, but no tested crystal was molecular or hydrogen-bonded."}, "notes": ["The indices and the reflectance, at normal incidence, hold well below the gap and above the vibrations, and the polarisability is by Clausius and Mossotti's relation. A single permittivity is a mean over directions, and the single index and the reflectance follow from the mean electronic permittivity. The principal indices are listed lowest first, and the birefringence is their spread.", "Tensors have x along a and y in the plane of a and b, and a Born tensor is that of the atom at its site's listed position, with a row for each direction of the field. An element's sites are numbered in the structure's order.", "The structure's stability wasn't tested in HSE06.", "The remaining notes are on the crystal's structure and ground state.", "In a crystal of molecules, the gap in r²SCAN+rVV10 was typically 35 to 45% narrower than by G₀W₀ in our tests."], "values": {"electronic_permittivity": 2.42, "refractive_index": 1.56, "principal_refractive_indices": [1.523, 1.557, 1.585], "birefringence": 0.063, "reflectance_below_the_gap": 0.047, "electronic_polarisability_Å3_per_formula_unit": 17.8, "electronic_permittivity_tensor": [[2.51, -0.02, -0.01], [-0.02, 2.36, 0.05], [-0.01, 0.05, 2.39]], "born_charges_e": [{"site": "C1", "mean": 0.5, "tensor": [[0.09, 0.04, 0.09], [-0.04, 0.28, 0.18], [-0.05, 0.1, 1.12]]}, {"site": "C2", "mean": 0.52, "tensor": [[1.15, 0.31, -0.2], [0.38, 0.19, -0.07], [-0.29, -0.2, 0.22]]}, {"site": "C3", "mean": -0.01, "tensor": [[-0.03, -0.11, 0.01], [-0.08, 0.06, 0], [0.09, 0.01, -0.06]]}, {"site": "C4", "mean": 0.08, "tensor": [[0.17, 0, -0.02], [0.01, 0.04, -0.01], [0.02, -0.02, 0.02]]}, {"site": "C5", "mean": -0.02, "tensor": [[0.01, 0.03, -0.06], [0.09, -0.06, -0.03], [-0.01, -0.04, 0.01]]}, {"site": "C6", "mean": 0.52, "tensor": [[1.02, -0.4, 0.27], [-0.47, 0.41, -0.17], [0.31, -0.03, 0.14]]}, {"site": "C7", "mean": 0.51, "tensor": [[0.1, 0.08, 0.02], [0.1, 0.79, 0.36], [-0.05, 0.47, 0.64]]}, {"site": "H1", "mean": 0.0, "tensor": [[-0.03, 0.13, -0.04], [0.11, 0.04, 0], [-0.09, 0.03, 0.01]]}, {"site": "H2", "mean": -0.04, "tensor": [[-0.1, 0.08, -0.03], [0.03, -0.03, 0.05], [-0.01, 0.05, 0.02]]}, {"site": "H3", "mean": -0.03, "tensor": [[-0.08, -0.05, 0], [-0.03, -0.02, 0.03], [-0.01, 0.03, 0.01]]}, {"site": "H4", "mean": 0.0, "tensor": [[-0.05, 0.07, -0.11], [0.13, 0.03, -0.01], [-0.04, -0.08, 0.01]]}, {"site": "H5", "mean": 0.01, "tensor": [[-0.05, -0.16, 0.03], [-0.1, 0.06, -0.03], [0.13, 0.02, 0.01]]}, {"site": "H6", "mean": 0.01, "tensor": [[-0.05, -0.09, 0.09], [-0.12, 0.02, -0.02], [0.03, -0.05, 0.05]]}, {"site": "H7", "mean": 0.6, "tensor": [[0.93, 0.28, 0.26], [0.35, 0.4, 0.06], [0.43, 0.09, 0.45]]}, {"site": "H8", "mean": -0.01, "tensor": [[-0.02, 0.09, -0.06], [0.12, 0, 0.06], [-0.09, 0.05, 0.01]]}, {"site": "H9", "mean": 0.02, "tensor": [[-0.02, -0.04, 0.04], [-0.1, 0.07, -0.01], [0.06, 0.01, 0.01]]}, {"site": "H10", "mean": 0.03, "tensor": [[-0.02, -0.05, 0], [-0.13, -0.01, -0.03], [0.04, -0.05, 0.11]]}, {"site": "H11", "mean": 0.6, "tensor": [[0.91, -0.24, -0.31], [-0.29, 0.45, 0.12], [-0.42, 0.17, 0.44]]}, {"site": "H12", "mean": 0.03, "tensor": [[0.01, 0.03, -0.04], [0.09, 0.13, 0], [-0.09, 0.02, -0.06]]}, {"site": "H13", "mean": 0.01, "tensor": [[0.02, 0.07, -0.01], [0.13, -0.02, 0.01], [-0.07, -0.01, 0.02]]}, {"site": "H14", "mean": -0.01, "tensor": [[-0.06, -0.09, 0.06], [-0.14, -0.01, 0.02], [0.07, 0.03, 0.05]]}, {"site": "O1", "mean": -1.08, "tensor": [[-1.02, -0.07, -0.02], [-0.08, -1.19, -0.34], [-0.06, -0.56, -1.04]]}, {"site": "O2", "mean": -1.1, "tensor": [[-1.08, 0.01, 0.05], [-0.03, -0.74, -0.27], [0.11, -0.15, -1.47]]}, {"site": "Cl1", "mean": -0.58, "tensor": [[-0.9, 0.23, -0.15], [0.35, -0.46, 0.08], [-0.21, 0.09, -0.38]]}, {"site": "Cl2", "mean": -0.55, "tensor": [[-0.89, -0.16, 0.14], [-0.28, -0.43, 0.03], [0.2, 0.03, -0.33]]}]}, "structure": {"cell": {"a": 4.953, "b": 5.116, "c": 9.353, "alpha": 84.75, "beta": 81.39, "gamma": 84.91}, "sites": [["C", "1a", 0, 0, 0], ["C", "1a", -0.004, 0.752, 0.9241], ["C", "1a", 0.0878, 0.7878, 0.7621], ["C", "1a", 0.1437, 0.5294, 0.6904], ["C", "1a", 0.2196, 0.5711, 0.5265], ["C", "1a", 0.3085, 0.3187, 0.454], ["C", "1a", 0.342, 0.3577, 0.2903], ["H", "1a", 0.0409, 0.662, 0.4788], ["H", "1a", 0.1164, 0.5907, 0.9754], ["H", "1a", 0.1701, 0.1652, 0.4932], ["H", "1a", 0.1476, 0.4491, 0.2597], ["H", "1a", 0.2056, 0.0693, 0.9702], ["H", "1a", 0.2761, 0.8911, 0.7451], ["H", "1a", 0.2469, 0.0423, 0.2108], ["H", "1a", 0.3109, 0.4132, 0.7367], ["H", "1a", 0.3823, 0.7063, 0.4981], ["H", "1a", 0.5003, 0.4937, 0.2515], ["H", "1a", 0.758, 0.0028, 0.1871], ["H", "1a", 0.8515, 0.1516, 0.9621], ["H", "1a", 0.9326, 0.9163, 0.7125], ["H", "1a", 0.9628, 0.4159, 0.7148], ["O", "1a", 0.4159, 0.1198, 0.2228], ["O", "1a", 0.9524, 0.9555, 0.1534], ["Cl", "1a", 0.636, 0.1802, 0.5067], ["Cl", "1a", 0.6484, 0.6466, 0.9581]], "relaxed_in": "r²SCAN+rVV10", "starting_structure": "a measured one from the Crystallography Open Database"}, "ground_state": {"method": "r²SCAN+rVV10", "program": "dft", "energy_above_hull_meV_per_atom": 132, "magnetic_order": "none"}, "notes_on_the_results": {"notes": ["The remaining notes are on the crystal's structure and ground state.", "Its volume ends 5% smaller than in the measured structure from which it began. The calculation leaves out thermal and zero-point expansion."]}, "run_times": {"this_property": ["HSE06 single point (25 atoms, 12 k-points): 12 s on 16 vCPUs (Intel Xeon).", "HSE06 DFPT permittivity and Born charges with their ground state (25 atoms, 12 k-points, 16-point k-mesh for the field's response in a reduced basis, 192-point k-mesh for the sum of the electric susceptibility, 18-point k-mesh for the exact exchange in that response): 32 min on 32 vCPUs (Intel Xeon).", "Together these used 17 vCPU-hours."]}}